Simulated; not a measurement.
{"formula": "ZnGa2S4", "space_group": "I-4", "property": "the band gap in LAK, TASK, mTASK or HLE17, semilocal stand-ins for a hybrid", "method": {"name": "a meta-GGA made for gaps, starting from the crystal as relaxed in r²SCAN", "program": "VASP 6.6.1", "settings": {"functional": "TASK"}, "run_in": "TASK", "in_general": "Each meta-GGA is self-consistent on the ground state's structure and magnetic order, without spin–orbit coupling. Against measured gaps, our mean signed errors for s–p semiconductors and for insulators over 4.5 eV were: TASK +0.1 and −0.5 eV, mTASK +0.4 and +0.5, LAK −0.2 and −2.4, HLE17 −0.3 and −1.7, and r²SCAN −0.6 and −2.5. All were low for oxides with empty d shells, and TASK averaged −0.7 in oxides and fluorides. VASP gives the levels, and our own scripts find the band edges. Any check in GPAW calls Libxc through a wrapper of our own for LAK and HLE17, and makes some of its PAW files afresh."}, "values": {"band_gap_in_TASK_in_eV": 3.88, "excess_of_the_least_direct_gap_over_the_band_gap_in_TASK_in_eV": 0}, "structure": {"cell": {"a": 5.311, "c": 10.399}, "sites": [["Zn", "2a", 0, 0, 0], ["Ga", "2b", 0, 0, 0.5], ["Ga", "2c", 0, 0.5, 0.25], ["S", "8g", 0.241, 0.2503, 0.6301]], "relaxed_in": "r²SCAN", "starting_structure": "a calculated one from the Materials Project"}, "notes_on_the_results": {"notes": ["Band gap in TASK, by VASP, on the structure that r²SCAN gave: 3.88 eV, direct, at Γ.", "Band gap in r²SCAN itself, by our DFT code in the ground state: 2.93 eV, direct, at Γ."]}, "run_times": {"this_calculation": ["VASP, TASK ground state and band-edge search (7 atoms, 75 k-points): 1.8 min on 16 vCPUs (AMD EPYC)."]}}